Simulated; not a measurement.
{"material": "monolayer GaSe on Mo(111)", "family": "contacts to monolayer semiconductors", "design": {"channel": "GaSe", "contact": "Mo", "face": "(111)"}, "system": "monolayer GaSe on Mo(111)", "channel": "GaSe", "contact": "Mo", "contact_structure": "bcc", "contact_face": "(111)", "method": "One unstrained sheet on a slab of the contact, relaxed in r²SCAN+rVV10 by our DFT code, with 0.1 eV of Gaussian smearing, from a structure that the learned potential PET-MAD had chosen and relaxed. The free sheet's HSE06 band edges, with spin–orbit shifts from r²SCAN in VASP, are placed by the electrostatic potential at the sheet's innermost atoms. The values are the cells' weighted mean.", "check_against_measurements": {"summary": "Against published spectra of 18 monolayers on clean conductors (such as those of Bruix et al.), hole barriers were 0.20 eV off (root mean square, and 0.64 at worst), and the change from one channel to another 0.13 eV off, while three monolayer transistors' electron barriers (Xing et al. and Liu et al.) were 0.16 to 0.63 eV under the calculated ones. The change from one contact to another is much less sure: in those spectra it was 0.23 eV off, no better than predicting no change (0.20), and in devices, mostly of thicker flakes that were calculated as one sheet, it was 0.34 eV off against 0.42, a gain that rests on one laboratory's series, with only 5 of 14 large calculated changes measured at half their size or more. One more measured contact gave no result, as its relaxation didn't settle. A later comparison, with one spectrum each of MoSSe, WSSe, PtTe₂, phosphorene, arsenene and PbI₂ (such as that of Sakano et al.), was worse: their hole barriers were 0.38 eV off (0.73 for phosphorene), and a change of channel 0.41 eV, against 0.73 for predicting none. Beyond those, only the dichalcogenides of Mo and W, PtSe₂, InSe and GaSe were compared. The other properties, the metallic compounds and most of the other contacts weren't.", "properties": {"electron barrier": {"bar": "missed, with an error of 0.23 eV in a change of contact in spectra, against 0.20 for predicting no change, though it met the bar in devices and, over all the spectra, for a change of channel", "least_change_taken_as_resolved": "0.45 eV"}, "hole barrier": {"bar": "missed, with an error of 0.23 eV in a change of contact in spectra, against 0.20 for predicting no change, though it met the bar in devices and, over all the spectra, for a change of channel", "least_change_taken_as_resolved": "0.45 eV"}}, "failed": {"a barrier's change between two contacts, against spectra": "an error in a change of 0.23 eV, against a bar of 0.40 and 0.20 for predicting no change, though it beat that against devices"}}, "limits": "This is an ideal, clean and static contact to an undoped sheet, unlike a metal that is evaporated straight onto one. The free sheet's edges are moved rigidly, which leaves out the contact's screening of the gap and the mixing of their states. Barriers read from transistors can be far lower. Only pure Fe, Co and Ni have spin, and no charge density wave is looked for, though a contact's free top layer can relax into one. The sheet can shift one thin slab's work function by up to about 0.3 eV.", "caution": "Some of these results are doubtful; see the notes after them.", "definitions": "The electron barrier is the sheet's conduction edge less the Fermi level, and the hole barrier the Fermi level less its valence edge. The spacing is between the two facing planes of atoms. The work of separation parts the two without letting either relax.", "free_sheet": {"structure": "GaSe type", "lattice_A": [3.75, 3.75], "ionisation_energy_eV": 6.312, "electron_affinity_eV": 3.324}, "values": {"electron_barrier_eV": 0.985, "hole_barrier_eV": 2.003, "work_function_of_slab_underside_eV": 3.999, "vacuum_level_change_on_adding_sheet_eV": 0.327, "rigid_work_of_separation_J_per_m2": 1.733, "spacing_between_outer_planes_A": 1.877}, "cells": [{"contact_thickness": "9 planes", "contact_strains": [-0.026, -0.026], "area_A2": 48.72, "weight": 0.5, "values": {"electron_barrier_eV": 0.997, "hole_barrier_eV": 1.991, "work_function_of_slab_underside_eV": 4.013, "vacuum_level_change_on_adding_sheet_eV": 0.329, "rigid_work_of_separation_J_per_m2": 1.725, "spacing_between_outer_planes_A": 1.876}, "largest_force_eV_per_A": 0.028, "structure_from_learned_potential": {"cell_A": [[7.5, 0.0, 0.0], [-3.75, 6.496, 0.0], [0.0, 0.0, 28.07]], "symbols": ["Ga", "Ga", "Se", "Se", "Ga", "Ga", "Se", "Se", "Ga", "Ga", "Se", "Se", "Ga", "Ga", "Se", "Se", "Mo", "Mo", "Mo", "Mo", "Mo", "Mo", "Mo", "Mo", "Mo", "Mo", "Mo", "Mo", "Mo", "Mo", "Mo", "Mo", "Mo", "Mo", "Mo", "Mo", "Mo", "Mo", "Mo", "Mo", "Mo", "Mo", "Mo"], "positions_A": [[3.739, 6.511, 19.784], [3.752, 6.479, 17.157], [3.735, 8.646, 21.07], [3.6, 8.818, 15.778], [1.903, 9.78, 19.886], [1.986, 9.914, 17.405], [1.846, 11.942, 21.056], [2.092, 11.957, 15.767], [7.498, 6.46, 19.874], [7.587, 6.325, 17.394], [7.49, 8.67, 20.974], [7.495, 8.673, 16.582], [5.572, 9.768, 19.882], [5.416, 9.764, 17.402], [5.642, 11.927, 21.058], [5.555, 11.707, 15.775], [-0.0, -0.001, 14.323], [3.749, 2.162, 14.064], [0.001, 4.327, 14.065], [2.54, 4.328, 13.311], [2.484, 0.035, 13.306], [-1.272, 2.132, 13.308], [1.25, 2.165, 12.401], [5.0, 4.33, 12.401], [1.25, 6.496, 12.401], [0.0, 0.0, 11.45], [3.75, 2.165, 11.45], [0.0, 4.33, 11.45], [2.5, 4.33, 10.514], [2.5, 0.0, 10.514], [-1.25, 2.165, 10.514], [1.25, 2.165, 9.561], [5.0, 4.33, 9.561], [5.0, 0.0, 9.561], [0.0, 0.0, 8.558], [3.75, 2.165, 8.558], [0.0, 4.33, 8.558], [2.5, 4.33, 7.743], [2.5, 0.0, 7.743], [6.25, 2.165, 7.743], [1.25, 2.165, 7.0], [-2.5, 4.33, 7.0], [5.0, 0.0, 7.0]]}, "structure_after_dft": {"cell_A": [[7.5, 0.0, 0.0], [-3.75, 6.496, 0.0], [0.0, 0.0, 28.07]], "symbols": ["Ga", "Ga", "Se", "Se", "Ga", "Ga", "Se", "Se", "Ga", "Ga", "Se", "Se", "Ga", "Ga", "Se", "Se", "Mo", "Mo", "Mo", "Mo", "Mo", "Mo", "Mo", "Mo", "Mo", "Mo", "Mo", "Mo", "Mo", "Mo", "Mo", "Mo", "Mo", "Mo", "Mo", "Mo", "Mo", "Mo", "Mo", "Mo", "Mo", "Mo", "Mo"], "positions_A": [[3.738, 6.5, 19.697], [3.747, 6.495, 17.138], [3.768, 8.621, 20.975], [3.606, 8.829, 15.852], [1.882, 9.72, 19.868], [1.983, 9.885, 17.435], [1.812, 11.908, 20.971], [2.088, 11.948, 15.846], [7.458, 6.494, 19.865], [7.556, 6.342, 17.432], [7.49, 8.662, 21.022], [7.491, 8.673, 16.586], [5.627, 9.774, 19.869], [5.441, 9.784, 17.436], [5.636, 11.958, 20.972], [5.543, 11.715, 15.849], [-0.0, -0.001, 14.317], [3.751, 2.165, 14.067], [-0.0, 4.331, 14.089], [2.531, 4.347, 13.307], [2.471, 0.02, 13.306], [-1.252, 2.13, 13.307], [1.25, 2.165, 12.396], [5.0, 4.33, 12.396], [1.25, 6.496, 12.396], [0.0, 0.0, 11.451], [3.75, 2.165, 11.451], [0.0, 4.33, 11.451], [2.5, 4.33, 10.486], [2.5, 0.0, 10.486], [-1.25, 2.165, 10.486], [1.25, 2.165, 9.57], [5.0, 4.33, 9.57], [5.0, 0.0, 9.57], [0.0, 0.0, 8.555], [3.75, 2.165, 8.555], [0.0, 4.33, 8.555], [2.5, 4.33, 7.791], [2.5, 0.0, 7.791], [6.25, 2.165, 7.791], [1.25, 2.165, 7.026], [-2.5, 4.33, 7.026], [5.0, 0.0, 7.026]]}}, {"contact_thickness": "10 planes", "contact_strains": [-0.026, -0.026], "area_A2": 48.72, "weight": 0.5, "values": {"electron_barrier_eV": 0.973, "hole_barrier_eV": 2.014, "work_function_of_slab_underside_eV": 3.986, "vacuum_level_change_on_adding_sheet_eV": 0.325, "rigid_work_of_separation_J_per_m2": 1.741, "spacing_between_outer_planes_A": 1.878}, "largest_force_eV_per_A": 0.035, "structure_from_learned_potential": {"cell_A": [[7.5, 0.0, 0.0], [-3.75, 6.496, 0.0], [0.0, 0.0, 28.99]], "symbols": ["Ga", "Ga", "Se", "Se", "Ga", "Ga", "Se", "Se", "Ga", "Ga", "Se", "Se", "Ga", "Ga", "Se", "Se", "Mo", "Mo", "Mo", "Mo", "Mo", "Mo", "Mo", "Mo", "Mo", "Mo", "Mo", "Mo", "Mo", "Mo", "Mo", "Mo", "Mo", "Mo", "Mo", "Mo", "Mo", "Mo", "Mo", "Mo", "Mo", "Mo", "Mo", "Mo", "Mo", "Mo"], "positions_A": [[0.039, 0.086, 20.711], [-0.002, -0.011, 18.086], [0.029, 2.224, 21.99], [-0.122, 2.327, 16.706], [-1.802, 3.353, 20.801], [-1.716, 3.454, 18.319], [-1.855, 5.51, 21.976], [-1.637, 5.505, 16.71], [3.796, 0.028, 20.793], [3.873, -0.101, 18.31], [3.789, 2.24, 21.89], [3.775, 2.243, 17.5], [1.869, 3.344, 20.805], [1.688, 3.312, 18.326], [1.939, 5.502, 21.982], [1.802, 5.242, 16.682], [0.001, 0.001, 15.226], [3.75, 2.166, 14.976], [-0.001, 4.328, 14.983], [2.536, 4.328, 14.223], [2.485, 0.033, 14.221], [-1.27, 2.131, 14.224], [1.25, 2.165, 13.325], [5.0, 4.33, 13.325], [1.25, 6.496, 13.325], [0.0, 0.0, 12.398], [3.75, 2.165, 12.398], [0.0, 4.33, 12.398], [2.5, 4.33, 11.425], [2.5, 0.0, 11.425], [-1.25, 2.165, 11.425], [1.25, 2.165, 10.494], [5.0, 4.33, 10.494], [5.0, 0.0, 10.494], [0.0, 0.0, 9.546], [3.75, 2.165, 9.546], [0.0, 4.33, 9.546], [2.5, 4.33, 8.535], [2.5, 0.0, 8.535], [6.25, 2.165, 8.535], [1.25, 2.165, 7.737], [-2.5, 4.33, 7.737], [5.0, 0.0, 7.737], [0.0, 0.0, 7.0], [3.75, 2.165, 7.0], [0.0, 4.33, 7.0]]}, "structure_after_dft": {"cell_A": [[7.5, 0.0, 0.0], [-3.75, 6.496, 0.0], [0.0, 0.0, 28.99]], "symbols": ["Ga", "Ga", "Se", "Se", "Ga", "Ga", "Se", "Se", "Ga", "Ga", "Se", "Se", "Ga", "Ga", "Se", "Se", "Mo", "Mo", "Mo", "Mo", "Mo", "Mo", "Mo", "Mo", "Mo", "Mo", "Mo", "Mo", "Mo", "Mo", "Mo", "Mo", "Mo", "Mo", "Mo", "Mo", "Mo", "Mo", "Mo", "Mo", "Mo", "Mo", "Mo", "Mo", "Mo", "Mo"], "positions_A": [[0.033, 0.076, 20.639], [0.003, 0.017, 18.092], [0.064, 2.205, 21.904], [-0.129, 2.327, 16.771], [-1.817, 3.294, 20.779], [-1.727, 3.425, 18.343], [-1.894, 5.468, 21.9], [-1.652, 5.508, 16.78], [3.746, 0.049, 20.777], [3.847, -0.107, 18.34], [3.781, 2.229, 21.909], [3.772, 2.225, 17.502], [1.914, 3.36, 20.782], [1.713, 3.326, 18.349], [1.922, 5.535, 21.904], [1.814, 5.24, 16.746], [-0.004, 0.004, 15.254], [3.75, 2.166, 14.981], [0.001, 4.332, 14.982], [2.535, 4.349, 14.229], [2.467, 0.021, 14.232], [-1.25, 2.126, 14.234], [1.25, 2.165, 13.315], [5.0, 4.33, 13.315], [1.25, 6.496, 13.315], [0.0, 0.0, 12.373], [3.75, 2.165, 12.373], [0.0, 4.33, 12.373], [2.5, 4.33, 11.435], [2.5, 0.0, 11.435], [-1.25, 2.165, 11.435], [1.25, 2.165, 10.483], [5.0, 4.33, 10.483], [5.0, 0.0, 10.483], [0.0, 0.0, 9.545], [3.75, 2.165, 9.545], [0.0, 4.33, 9.545], [2.5, 4.33, 8.574], [2.5, 0.0, 8.574], [6.25, 2.165, 8.574], [1.25, 2.165, 7.768], [-2.5, 4.33, 7.768], [5.0, 0.0, 7.768], [0.0, 0.0, 7.006], [3.75, 2.165, 7.006], [0.0, 4.33, 7.006]]}}], "notes_on_the_results": {"notes": ["in the first cell, the atoms of the sheet's lowest plane lie from 1.69 to 2.43 Å over the contact's top plane, and the barriers are means over places that differ by up to 0.19 eV", "in the second cell, the atoms of the sheet's lowest plane lie from 1.67 to 2.43 Å over the contact's top plane, and the barriers are means over places that differ by up to 0.17 eV", "the sheet is chemically bound, by over 1 J/m², so mixed states may lie in its gap, and the barriers only say where the free sheet's edges would lie"]}, "run_times": ["starting structure from the learned potential PET-MAD, 2 runs (43 to 46 atoms): 35 to 70 s each on 16 vCPUs (AMD EPYC).", "r²SCAN+rVV10 relaxation in our DFT code, 2 runs (43 to 46 atoms): 253 to 324 s each on 16 vCPUs (Intel Xeon).", "r²SCAN+rVV10 single point in our DFT code, 2 runs (43 to 46 atoms): 151 to 152 s each on 16 vCPUs (AMD EPYC, Intel Xeon).", "r²SCAN+rVV10 single points on the whole and its two parts in our DFT code, 2 runs (43 to 46 atoms): 93 to 249 s each on 16 vCPUs (AMD EPYC, Intel Xeon)."]}